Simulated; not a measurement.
{"formula": "Y4RuPd3", "space_group": "P4/mmm", "property": "orbital make-up of the electronic states", "method": {"name": "r²SCAN, with Löwdin's projections of the states", "program": "our DFT code", "known_error": "In our tests on 61 crystals, our DFT code and VASP agreed within 0.05 eV on a centre and 1 point on a share nine times in ten, but another choice of orbitals often changes a share by 10 to 60% of itself, and typically moves a centre by 0.1 eV, or by 0.3 for an early metal's d and 0.7 for a metal's p."}, "notes": ["Our DFT code projects the states on free atoms' orbitals, made orthogonal by Löwdin's method, and our own script averages over energy, so counts and shares are approximate.", "A shell's centre is the mean energy of the middle 80% of its filled states, over all its element's atoms, and its marks are the means around their 10% and 90% points. Its count includes its share of the bonds, so a formally empty shell has one too.", "Energies are from the Fermi level, and states are counted down to −12 eV, or −17 for Y 4d. A shell may have gaps between its marks, so its centre is a mean and needn't be a level. Weight in a distant band can pull a mark far out, and the centre too.", "Densities of states are of both spins, and are converged to about 5%, except beside narrow peaks and in dips. Those at the Fermi level are averaged over about 0.1 eV, so beside a steep edge they take in its tail.", "The rest of the states lies in shells that aren't named, such as most elements' outer s, or in no orbital, as between the atoms. Most metals' empty p shells aren't projected on, so their neighbours' counts and shares take in part of that weight.", "The d shell of Y is wide enough to take in part of the neighbours' states, so its weight in the filled states and at the Fermi level can be too high."], "values": {"filled_shells": {"Y 4d": {"electrons_per_atom": 2.0, "centre_eV": -2.35, "lower_mark_eV": -4.1, "upper_mark_eV": -0.4}, "Ru 4d": {"electrons_per_atom": 7.5, "centre_eV": -1.77, "lower_mark_eV": -2.9, "upper_mark_eV": -1.0}, "Pd 4d": {"electrons_per_atom": 9.3, "centre_eV": -3.42, "lower_mark_eV": -4.1, "upper_mark_eV": -2.4}}, "states_at_the_fermi_level_per_eV_per_atom": 0.43, "mean_states_per_eV_per_atom_in_ranges_from_the_fermi_level": {"−1.5 to 0 eV": 0.65, "−0.3 to 0 eV": 0.43, "0 to 0.3 eV": 0.51, "0 to 1.5 eV": 0.76}, "shares_at_the_fermi_level_percent": {"Y 4d": 54, "Pd 4d": 12, "Ru 4d": 7, "the rest": 28}, "states_at_the_fermi_level_per_eV_per_atom_of_its_element": {"Y 4d": 0.46, "Ru 4d": 0.22, "Pd 4d": 0.14}}, "structure": {"cell": {"a": 3.449, "c": 14.05}, "sites": [["Y", "2g", 0, 0, 0.1178], ["Y", "2g", 0, 0, 0.3735], ["Ru", "1c", 0.5, 0.5, 0], ["Pd", "1d", 0.5, 0.5, 0.5], ["Pd", "2h", 0.5, 0.5, 0.2488]], "relaxed_in": "r²SCAN", "starting_structure": "a calculated one from the Alexandria database"}, "ground_state": {"method": "r²SCAN", "program": "our DFT code", "energy_above_hull_meV_per_atom": 15, "magnetic_order": "none"}, "notes_on_the_results": {"notes": ["Within 1.5 eV of the Fermi level the density of states, per eV and atom and averaged over about 0.1 eV, is highest (1.20) at the upper end of that range. Within 1.5 eV of the Fermi level it is lowest (0.39) at −0.50 eV."]}, "run_times": {"this_property": ["Our DFT code, r²SCAN single point with density of states (8 atoms, 300 k-points, 1,805-point k-mesh for the density of states): 13 s on 16 vCPUs (AMD EPYC)."]}}